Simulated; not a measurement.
{"material": "amorphous SiO₂/largely crystalline HfO₂ with an oxide layer of 75% Al and 25% Ce", "family": "dipole layers between amorphous silica and largely crystalline hafnia", "design": {"dopant": "Al", "codopant": "Ce", "share": 25}, "added_cations_1e14_per_cm2": {"Al": 5.44, "Ce": 1.81}, "method": "Learned potentials made this structure. NEP89 quenched the two films, and PET-MAD relaxed them, and then, with every mass set to 25 u, melted the middle of the stack at 5000 K, held it at 3200 K for 4.5 ps, cooled it to 1400 K in 9 ps and then to 100 K, and relaxed it. r²SCAN at 500 eV (PAW, Γ point, dipole correction) then relaxed it for up to 12 steps, towards 0.12 eV/Å. Atoms tagged 0 stayed where the potentials put them, and those tagged 2 moved as one body. The undoped stacks' and crystalline oxides' values were calculated beforehand in the DFT code, with the same PAW files. A threshold shift is the vacuum step of a blank, which is the same stack with a layer of HfO₂, less this stack's.", "check_against_measurements": "This method missed its check: for six elements, differences between mean shifts were 0.32 V off, where 0.25 was allowed and predicting no change gives 0.44. That supports a large change's direction, and not its size. The other quantities are unchecked. Measured with Al alone, in other stacks: +40 mV for each 10¹⁴/cm² (Suarez-Segovia et al., IEEE Electron Device Letters), and +0.12 V for 0.56 nm of its oxide (Zheng et al., IEEE Transactions on Electron Devices, 2022). No measured shift was compared for Ce.", "limits": "There is no silicon channel, gate metal or fixed charge, and the layer was put at the interface by hand. The potentials have no explicit long-range electrostatics. PET-MAD's energies favour large dipoles more than r²SCAN's do, so it probably exaggerates differences between layers. The slab's free faces can set its gap. The melt's height is fixed by an assumed volume for each oxide, which the added thickness mostly repeats.", "note": "This is one small glass. Its step scatters from glass to glass by 0.6 to 1.2 V, depending on the layer, so only the mean of many is a prediction. A state's shares are as the DFT code divides it among the atoms, and another division would give other shares.", "zero_of_the_shifts": "The blank only adds HfO₂ to HfO₂, which should shift nothing, yet its vacuum step lies 0.26 ± 0.05 V from that of the stack with no layer, for an unknown cause. So the zero of these shifts is unsure by about that much, and those from the blank were mostly more negative than the measured ones. This layer's mean shift is negative from the blank and positive from the stack with no layer, so the calculation doesn't show which way it moves a threshold.", "threshold_shift_of_all_cells_V": {"mean": -0.021, "standard_error": 0.073, "cells": 122, "mean_from_the_stack_with_no_layer": 0.248}, "r2SCAN": {"vacuum_step_hafnia_less_silica_eV": -1.375, "slab_gap_eV": 1.332, "highest_filled_state_shares": {"Si": 0.0, "O": 0.92, "Hf": 0.02, "Ce": 0.04, "Al": 0.02}, "lowest_empty_state_shares": {"Si": 0.0, "O": 0.04, "Hf": 0.0, "Ce": 0.96, "Al": 0.0}, "threshold_shift_V": -0.018, "largest_force_left_eV_per_angstrom": 0.091, "dopants": {"Al": {"effective_coordination_number": 4.1, "oxygen_bond_angstrom": 1.792, "share_of_its_oxygens_on_Si": 0.29, "share_of_its_oxygens_on_Hf": 0.52}, "Ce": {"effective_coordination_number": 5.17, "oxygen_bond_angstrom": 2.278, "share_of_its_oxygens_on_Si": 0.23, "share_of_its_oxygens_on_Hf": 0.54}}, "Si_O_Si_bridges": 45, "oxygens_on_one_Si": 6, "O_O_bonds": 0}, "structure_from_the_learned_potentials": {"cell_angstrom": [10.5, 10.5, 28.0], "elements": "Si O O O O O O O O O Si Si O Si O O O O O Si O O Si Si Si O O Si O O O O O Si Si Si Si O O O Si O Si O O Si O Si O O O O O O O Si Si O O Si O Si Si O O Si O O O O O Si Hf Hf O Hf Hf O O O Hf O Hf O O O O O O O O O O O Hf Hf O O O O O O O O O O O Hf O O O Hf O Hf Hf O Hf O O Hf O Hf Hf O O Hf O O Hf O O Hf Hf O Hf O O O Hf O Hf O O Hf O O O Ce O Al Al Al O Al O O O O Al O O Ce Al O O", "tags": "010010000000111110100001100110100011110101010110101010110010011000011110111212122212222222211122112221121221121212111212122211122111212111121221111111111111111111111", "positions_angstrom": [[1.001, 0.464, 6.006], [0.661, 9.178, 9.805], [0.733, 9.462, 5.379], [10.414, 1.648, 5.665], [2.516, 9.566, 11.628], [9.079, 9.995, 8.343], [3.467, 5.588, 7.218], [7.79, 6.24, 5.018], [2.524, 7.428, 5.393], [0.857, 7.606, 7.331], [3.625, 1.691, 6.47], [9.263, 5.832, 5.601], [9.581, 2.099, 12.302], [3.65, 8.762, 10.782], [5.599, 4.047, 11.169], [4.47, 3.545, 14.539], [6.918, 6.528, 11.503], [1.061, 4.887, 7.568], [10.327, 9.865, 12.296], [0.24, 6.236, 7.961], [2.949, 3.075, 6.956], [9.174, 3.035, 7.698], [0.988, 7.881, 5.728], [7.007, 4.874, 11.225], [2.07, 3.842, 10.79], [4.939, 6.402, 5.07], [7.831, 2.153, 5.64], [9.835, 2.287, 10.729], [0.434, 6.335, 9.559], [4.55, 7.909, 7.15], [4.956, 1.74, 10.02], [6.599, 3.22, 7.698], [0.977, 0.293, 7.612], [2.572, 4.368, 7.831], [5.095, 2.088, 14.288], [0.072, 10.372, 8.895], [1.542, 6.637, 10.728], [7.306, 8.948, 10.2], [10.41, 6.859, 5.008], [5.007, 8.349, 11.638], [3.802, 6.824, 6.185], [8.388, 2.442, 9.959], [9.294, 2.764, 6.074], [7.65, 4.714, 9.689], [5.089, 1.95, 5.802], [6.262, 7.795, 10.733], [2.816, 4.065, 9.361], [7.906, 3.385, 8.675], [0.524, 3.409, 10.582], [3.947, 0.714, 7.703], [5.277, 1.869, 12.663], [9.305, 6.053, 7.225], [0.042, 1.068, 9.952], [6.349, 5.993, 7.18], [2.006, 5.296, 11.482], [4.747, 2.652, 11.36], [7.565, 9.588, 8.674], [6.233, 4.165, 5.243], [2.881, 7.434, 10.201], [6.339, 5.727, 5.573], [6.504, 0.295, 8.448], [4.94, 0.515, 8.965], [0.918, 9.14, 11.437], [2.498, 0.951, 5.558], [7.126, 8.416, 7.655], [6.422, 2.822, 6.111], [9.533, 4.225, 5.348], [7.681, 4.631, 12.729], [5.607, 7.106, 9.426], [3.138, 2.907, 11.558], [4.309, 9.687, 9.633], [5.906, 7.376, 7.885], [1.731, 2.934, 18.892], [10.463, 10.44, 17.508], [8.516, 3.835, 17.333], [8.709, 6.962, 22.563], [5.27, 7.9, 18.853], [1.706, 8.217, 20.979], [3.478, 6.728, 18.657], [1.709, 0.242, 21.173], [3.458, 9.629, 21.462], [5.208, 8.217, 20.981], [7.042, 5.351, 17.603], [10.461, 5.813, 22.987], [3.458, 3.006, 22.934], [8.708, 5.49, 21.177], [10.458, 8.252, 22.935], [5.207, 2.966, 20.977], [6.954, 3.005, 22.933], [6.958, 8.255, 22.938], [3.46, 0.566, 22.987], [3.313, 1.636, 19.103], [3.509, 4.144, 19.336], [5.924, 7.025, 17.03], [3.458, 4.378, 21.462], [10.458, 9.627, 21.465], [3.788, 6.021, 15.991], [6.99, 1.594, 19.06], [10.459, 3.004, 22.932], [6.957, 0.565, 22.992], [1.709, 2.967, 20.977], [6.874, 9.353, 19.212], [6.956, 4.948, 15.408], [3.459, 5.815, 22.99], [5.487, 6.402, 14.068], [8.707, 8.217, 20.981], [5.21, 0.241, 21.173], [8.589, 9.188, 15.101], [6.91, 4.101, 19.307], [5.207, 5.492, 21.174], [1.917, 0.9, 16.678], [6.958, 9.628, 21.467], [3.484, 9.287, 19.417], [1.71, 6.962, 22.561], [8.756, 2.578, 18.84], [2.833, 9.078, 15.121], [6.866, 0.093, 17.559], [8.707, 0.241, 21.178], [4.166, 0.886, 14.849], [5.209, 1.712, 22.561], [5.12, 4.305, 17.365], [8.708, 1.713, 22.562], [5.208, 6.962, 22.563], [6.957, 5.816, 22.987], [0.171, 1.576, 18.752], [3.444, 0.124, 17.821], [8.672, 9.163, 17.284], [10.459, 0.565, 22.988], [1.709, 1.714, 22.561], [6.999, 6.758, 19.213], [10.372, 9.36, 19.264], [1.712, 7.728, 18.955], [6.957, 4.378, 21.462], [10.418, 4.073, 19.198], [10.459, 4.378, 21.462], [1.883, 4.311, 17.426], [1.8, 9.152, 17.57], [10.054, 4.277, 15.457], [8.762, 7.817, 18.861], [1.711, 5.492, 21.171], [10.436, 5.208, 17.244], [3.454, 8.256, 22.933], [8.707, 2.967, 20.979], [5.221, 2.801, 18.851], [1.31, 1.092, 13.928], [8.046, 7.521, 14.217], [6.721, 9.69, 15.638], [5.008, 8.113, 15.336], [0.084, 9.271, 15.665], [5.038, 5.001, 15.229], [1.502, 8.303, 15.974], [3.479, 5.22, 17.599], [5.155, 1.273, 17.454], [2.475, 0.449, 14.949], [8.708, 1.15, 17.211], [0.005, 6.738, 19.124], [4.918, 9.263, 17.356], [8.766, 6.425, 17.315], [7.236, 6.008, 13.863], [8.97, 0.548, 14.419], [1.147, 6.808, 16.792], [8.488, 3.0, 14.976], [10.281, 0.793, 13.258], [0.834, 7.564, 11.835], [6.618, 2.094, 14.956]]}, "structure_after_r2SCAN": {"cell_angstrom": [10.5, 10.5, 28.0], "elements": "Si O O O O O O O O O Si Si O Si O O O O O Si O O Si Si Si O O Si O O O O O Si Si Si Si O O O Si O Si O O Si O Si O O O O O O O Si Si O O Si O Si Si O O Si O O O O O Si Hf Hf O Hf Hf O O O Hf O Hf O O O O O O O O O O O Hf Hf O O O O O O O O O O O Hf O O O Hf O Hf Hf O Hf O O Hf O Hf Hf O O Hf O O Hf O O Hf Hf O Hf O O O Hf O Hf O O Hf O O O Ce O Al Al Al O Al O O O O Al O O Ce Al O O", "tags": "010010000000111110100001100110100011110101010110101010110010011000011110111212122212222222211122112221121221121212111212122211122111212111121221111111111111111111111", "positions_angstrom": [[1.001, 0.464, 6.006], [0.666, 9.187, 9.792], [0.733, 9.462, 5.379], [10.414, 1.648, 5.665], [2.494, 9.561, 11.629], [9.079, 9.995, 8.343], [3.467, 5.588, 7.218], [7.79, 6.24, 5.018], [2.524, 7.428, 5.393], [0.857, 7.606, 7.331], [3.625, 1.691, 6.47], [9.263, 5.832, 5.601], [9.59, 2.159, 12.248], [3.641, 8.771, 10.783], [5.588, 4.091, 11.037], [4.496, 3.498, 14.259], [6.934, 6.517, 11.459], [1.061, 4.887, 7.568], [10.243, 9.825, 12.243], [0.24, 6.236, 7.961], [2.949, 3.075, 6.956], [9.174, 3.035, 7.698], [0.988, 7.881, 5.728], [7.012, 4.873, 11.083], [2.095, 3.854, 10.783], [4.939, 6.402, 5.07], [7.831, 2.153, 5.64], [9.849, 2.335, 10.677], [0.436, 6.342, 9.562], [4.55, 7.909, 7.15], [4.944, 1.804, 9.905], [6.599, 3.22, 7.698], [0.977, 0.293, 7.612], [2.572, 4.368, 7.831], [5.147, 2.044, 14.086], [0.069, 10.377, 8.886], [1.546, 6.629, 10.731], [7.311, 8.952, 10.204], [10.41, 6.859, 5.008], [5.009, 8.359, 11.646], [3.802, 6.824, 6.185], [8.37, 2.478, 9.97], [9.294, 2.764, 6.074], [7.682, 4.763, 9.584], [5.089, 1.95, 5.802], [6.26, 7.809, 10.726], [2.841, 4.107, 9.363], [7.906, 3.385, 8.675], [0.553, 3.428, 10.525], [3.947, 0.714, 7.703], [5.409, 1.846, 12.468], [9.305, 6.053, 7.225], [0.022, 1.081, 9.932], [6.349, 5.993, 7.18], [2.008, 5.296, 11.497], [4.77, 2.684, 11.253], [7.565, 9.588, 8.674], [6.233, 4.165, 5.243], [2.886, 7.435, 10.212], [6.339, 5.727, 5.573], [6.504, 0.295, 8.448], [4.943, 0.519, 8.946], [0.897, 9.128, 11.419], [2.498, 0.951, 5.558], [7.126, 8.416, 7.655], [6.422, 2.822, 6.111], [9.533, 4.225, 5.348], [7.748, 4.562, 12.524], [5.602, 7.118, 9.428], [3.172, 2.911, 11.527], [4.317, 9.709, 9.657], [5.906, 7.376, 7.885], [1.733, 2.863, 18.474], [10.474, 10.39, 17.118], [8.532, 3.753, 16.91], [8.709, 6.884, 22.143], [5.274, 7.842, 18.44], [1.705, 8.139, 20.558], [3.482, 6.671, 18.268], [1.708, 0.164, 20.753], [3.458, 9.551, 21.042], [5.208, 8.139, 20.56], [7.066, 5.285, 17.216], [10.461, 5.735, 22.566], [3.458, 2.928, 22.513], [8.708, 5.412, 20.757], [10.458, 8.174, 22.515], [5.206, 2.888, 20.557], [6.954, 2.927, 22.513], [6.957, 8.177, 22.518], [3.459, 0.488, 22.567], [3.308, 1.573, 18.704], [3.51, 4.084, 18.911], [5.932, 6.972, 16.619], [3.458, 4.299, 21.042], [10.458, 9.549, 21.045], [3.758, 6.003, 15.63], [6.967, 1.538, 18.676], [10.458, 2.926, 22.511], [6.957, 0.487, 22.572], [1.708, 2.889, 20.557], [6.889, 9.283, 18.785], [6.975, 4.925, 15.058], [3.459, 5.737, 22.569], [5.482, 6.338, 13.739], [8.707, 8.139, 20.56], [5.21, 0.163, 20.753], [8.632, 9.176, 14.717], [6.925, 4.026, 18.894], [5.207, 5.413, 20.754], [1.91, 0.853, 16.298], [6.957, 9.55, 21.047], [3.507, 9.225, 18.997], [1.709, 6.884, 22.14], [8.755, 2.51, 18.444], [2.857, 9.042, 14.753], [6.87, 0.063, 17.162], [8.707, 0.163, 20.758], [4.202, 0.824, 14.566], [5.208, 1.634, 22.14], [5.124, 4.276, 16.958], [8.708, 1.635, 22.142], [5.207, 6.884, 22.143], [6.956, 5.738, 22.567], [0.201, 1.507, 18.355], [3.447, 0.065, 17.425], [8.701, 9.072, 16.833], [10.458, 0.487, 22.567], [1.709, 1.636, 22.14], [6.998, 6.692, 18.807], [10.368, 9.286, 18.847], [1.7, 7.653, 18.545], [6.956, 4.3, 21.042], [10.422, 3.997, 18.789], [10.459, 4.3, 21.041], [1.889, 4.259, 17.017], [1.804, 9.094, 17.178], [10.084, 4.294, 15.033], [8.763, 7.753, 18.444], [1.711, 5.414, 20.75], [10.45, 5.15, 16.833], [3.454, 8.178, 22.512], [8.707, 2.888, 20.558], [5.222, 2.74, 18.444], [1.436, 1.12, 13.537], [8.057, 7.506, 13.883], [6.751, 9.667, 15.218], [5.039, 8.1, 14.943], [0.134, 9.234, 15.231], [5.036, 4.98, 14.927], [1.524, 8.25, 15.585], [3.474, 5.168, 17.221], [5.15, 1.213, 17.081], [2.515, 0.397, 14.592], [8.711, 1.047, 16.943], [-0.001, 6.669, 18.745], [4.922, 9.207, 16.939], [8.776, 6.354, 16.92], [7.238, 6.011, 13.549], [9.05, 0.661, 14.303], [1.129, 6.772, 16.407], [8.484, 3.035, 14.546], [10.334, 0.818, 13.119], [0.828, 7.559, 11.832], [6.621, 2.05, 14.813]]}, "run_times": ["melt and quench of 2 cells with the learned potential PET-MAD, 64 runs (165 atoms): 2,062 to 5,563 s each on 4 vCPUs (AMD EPYC, Intel Xeon).", "r²SCAN relaxation, 128 runs (165 atoms): 349 to 7,947 s each on 16 vCPUs (AMD EPYC, Intel Xeon).", "HSE06 single point, 4 runs (165 atoms): 695 to 924 s each on 16 vCPUs (AMD EPYC)."]}